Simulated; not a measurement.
{"formula": "Zr4SnSe8", "space_group": "R-3m", "property": "optical response and colour of a metal", "method": {"name": "r²SCAN+rVV10", "program": "dft", "known_error": "In our tests on 21 metals, its reflectance near 633 nm missed the measured one by 4 percentage points in the median, but by 19 to 28 in copper, TiN and AuAl₂, and in an earlier test by 38 in VN."}, "notes": ["The spectrum is that of independent particles, without local fields or spin–orbit coupling. The free electrons' damping isn't calculated, but taken as 0.1 eV. The transitions between bands are smeared by 0.1 eV, and their lifetimes, which would smooth peaks and dips, are left out.", "A reflectance is a flat surface's at normal incidence, and the colour is that of its mirror reflection in daylight. They and ε are means over polarisations. The film is free-standing and has that mean ε, and the sunlight is AM1.5G. The sphere is far smaller than the wavelength, and a value for a range is a mean over photon energy.", "The lowest plasmon is taken as the first energy at which ε₁ rises through zero with an ε₂ under 2, or under 5 if that zero is sharp. The strongest peak of energy loss can lie far higher."], "values": {"unscreened_plasma_energy_of_free_electrons_eV": 2.66, "least_unscreened_plasma_energy_over_polarisations_eV": 0.47, "polarisation_of_plasmon_and_onset": "across c", "lowest_plasmon_eV": 1.08, "interband_onset_eV": null, "width_of_clear_window_above_plasmon_eV": 0.3, "reflectance_percent": {"450 nm": 33, "550 nm": 42, "633 nm": 36, "650 nm": 36}, "permittivity_at_633_nm": {"ε1": 13, "ε2": 7.6}, "interband_ε2": {"0.5 eV": 7.2, "0.75 eV": 1.8, "1 eV": 0.54, "1.25 eV": 0.78, "1.5 eV": 1.4, "2 eV": 8.1, "3 eV": 7.9, "5 eV": 10}, "colour_CIELAB": {"L*": 69, "a*": -5, "b*": 8, "C*": 9}, "sunlight_absorbed_by_an_opaque_piece_percent": 64, "daylight_through_a_10_nm_film_percent": 37, "width_of_hyperbolic_range_eV": 0.72, "absorption_of_a_small_sphere_in_water_um2_per_um3": {"400 to 700 nm": 13, "700 to 1350 nm": 6.4}, "mean_interband_ε2_from_800_to_2500_nm": 1.7}, "structure": {"cell": {"a": 7.516, "c": 21.001}, "sites": [["Zr", "3a", 0, 0, 0], ["Zr", "9e", 0.5, 0, 0], ["Sn", "3b", 0, 0, 0.5], ["Se", "6c", 0, 0, 0.2577], ["Se", "18h", 0.1649, 0.8351, 0.078]], "relaxed_in": "r²SCAN+rVV10", "starting_structure": "a calculated one from the Alexandria database"}, "ground_state": {"method": "r²SCAN+rVV10", "program": "dft", "energy_above_hull_meV_per_atom": 72, "magnetic_order": "none"}, "notes_on_the_results": {"notes": ["The free electrons' plasma energy is 2.66 eV (3.2 across c and 0.5 along c). The plasmon is given for light polarised across c, where the crystal conducts best. With the transitions between bands, the lowest plasmon lies at 1.08 eV, where that polarisation's ε₁ rises through zero and ε₂, with the free electrons' part, is 1.5. By axis, the lowest plasmons are: 1.08 eV across c and none under 8 eV along c.", "Up to 8 eV, the mean ε₂ of the transitions between bands has local peaks of 13 at 2.2 eV and 12 at 5.2 eV. For light polarised across c, the ε₂ of the transitions between bands is already over 1 at 0.3 eV, the lowest energy that is looked at, so no onset is given. But it falls under 1 higher up. Counting only energies below 5 eV, it stays there longest from 0.85 eV, and that stretch ends at 1.38 eV. It stays under 1 from the plasmon up to 1.38 eV, which is a clear window of 0.30 eV.", "At 633 nm, depending on the polarisation, it reflects 38% across c and 33% along c, a contrast of 5 points.", "Between 0.5 and 5 eV, a small sphere of it in water absorbs with its most prominent peak at 0.97 eV, where its cross-section for each volume is 39 μm² per μm³ and ε is −3.4 + 1.8i for the polarisation that absorbs most. The sphere's plasmon needs ε₁ near −3.5 and a small ε₂.", "From 0.3 eV, the lowest energy that is looked at, to 1.02 eV the crystal is hyperbolic: ε₁ is negative for one polarisation and positive for another, and in both larger in size than ε₂. The loss matters least at 0.76 eV, where ε is −14 + 4.1i across c and 8.1 + 1.5i along c. Its upper end is set by the negative ε₁, and just beyond it ε is −1.4 + 1.6i across c."]}, "run_times": {"this_property": ["r²SCAN+rVV10 single point with independent-particle optics (13 atoms, 200 k-points, 211 bands, k·p interpolation between the k-points): 58 s on 16 vCPUs (Intel Xeon)."]}}